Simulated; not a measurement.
{"formula": "MnCo", "space_group": "Pm-3m", "property": "Bader charges", "method": {"name": "r²SCAN, with Bader's analysis of the density", "program": "our DFT code", "known_error": "In our tests on over 100 crystals, our DFT code's and VASP's mean charges of an element differed by 0.01 e in the median, and by about 0.3 e at most, in perchlorates, where our DFT code's match a calculation with all the electrons."}, "notes": ["A Bader charge is not an oxidation state: in a salt it's usually smaller, and in an alloy it also counts how the atoms share the space.", "Our own script averages the atoms' charges, and gives any maximum of the density on a bond between two like atoms of a non-metal or metalloid to those atoms.", "Electrons between the atoms, as in an electride, count as an atom's unless the density has a maximum there.", "The remaining notes are on the crystal's structure and ground state.", "r²SCAN puts the magnetic metals Cr, Fe and Co too low in energy beside many of their compounds, so one that has been made can seem unstable, most of all where that element is among its competing phases.", "r²SCAN can give a metal moments that are too large, or that the real one lacks, and can choose the wrong order.", "r²SCAN's large moments on Mn made several metals' volumes over 5% too large in our tests."], "caution": "The crystal's structure or ground state is in some doubt; see the notes after the results.", "structure": {"cell": {"a": 2.841}, "sites": [["Mn", "1a", 0, 0, 0], ["Co", "1b", 0.5, 0.5, 0.5]], "relaxed_in": "r²SCAN", "starting_structure": "a calculated one from the Alexandria database"}, "values": {"mean_charges_e": {"Mn": 0.48, "Co": -0.48}, "mean_basin_volumes_Å3": {"Mn": 10.5, "Co": 12.4}}, "ground_state": {"method": "r²SCAN", "program": "our DFT code", "energy_above_hull_meV_per_atom": 71, "magnetic_order": "ferromagnetic"}, "notes_on_the_results": {"notes": ["The remaining notes are on the crystal's structure and ground state.", "The crystal's relaxation moved far from the starting structure.", "The crystal's relaxation began in space group Pmmn with 4 atoms in the primitive cell, and ended within 0.03 Å of the higher symmetry of space group Pm-3m."]}, "run_times": {"this_property": ["Our DFT code, r²SCAN single point with Bader charges (4 atoms, 4,608 k-points, spin-polarised): 4.0 min on 4 vCPUs (Intel Xeon)."]}}